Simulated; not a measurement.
{"formula": "Sr8Mg2In", "space_group": "Imm2", "property": "electric field gradients and quadrupole couplings", "method": {"name": "r²SCAN", "program": "dft", "known_error": "In our tests on 74 crystals, 83 quadrupole couplings of various elements lay typically 10% from the measured ones, and within 25% four times in five, though small ones can be far off."}, "notes": ["The gradients are for atoms at rest. Vzz is the tensor's principal value of largest size. A coupling is the size of eQVzz/h, for the isotope's tabulated quadrupole moment Q (Stone, IAEA, INDC(NDS)-0833, 2021). A site's number counts its element's sites in the structure's order.", "Spin–orbit coupling is left out, which can move the gradients at and beside In. In our tests it moved some heavy elements' by next to nothing, and Bi's in Bi₂Se₃ by over half."], "caution": "The crystal's structure or ground state is in some doubt; see the notes after the results.", "structure": {"cell": {"a": 5.892, "b": 19.421, "c": 8.544}, "sites": [["Sr", "2a", 0, 0, 0], ["Sr", "2b", 0, 0.5, 0.1686], ["Sr", "4d", 0, 0.1518, 0.6076], ["Sr", "4d", 0, 0.212, 0.0818], ["Sr", "4d", 0, 0.3969, 0.7834], ["Mg", "4d", 0, 0.3428, 0.376], ["In", "2a", 0, 0, 0.3989]], "relaxed_in": "r²SCAN", "starting_structure": "a calculated one from the Alexandria database"}, "values": {"sites": {"Sr1": {"Vzz_1e21_V_per_m2": 2.74, "asymmetry": 0.17, "isotope": "87Sr", "quadrupole_coupling_size_MHz": 20.2, "highest_NQR_line_MHz": 3.36}, "Sr2": {"Vzz_1e21_V_per_m2": 1.53, "asymmetry": 0.38, "isotope": "87Sr", "quadrupole_coupling_size_MHz": 11.3, "highest_NQR_line_MHz": 1.85}, "Sr3": {"Vzz_1e21_V_per_m2": -1.69, "asymmetry": 0.69, "isotope": "87Sr", "quadrupole_coupling_size_MHz": 12.5, "highest_NQR_line_MHz": 2.0}, "Sr4": {"Vzz_1e21_V_per_m2": -3.08, "asymmetry": 0.61, "isotope": "87Sr", "quadrupole_coupling_size_MHz": 22.7, "highest_NQR_line_MHz": 3.66}, "Sr5": {"Vzz_1e21_V_per_m2": 2.69, "asymmetry": 0.33, "isotope": "87Sr", "quadrupole_coupling_size_MHz": 19.8, "highest_NQR_line_MHz": 3.27}, "Mg": {"Vzz_1e21_V_per_m2": -0.48, "asymmetry": 0.29, "isotope": "25Mg", "quadrupole_coupling_size_MHz": 2.3, "highest_NQR_line_MHz": 0.68}, "In": {"Vzz_1e21_V_per_m2": -6.62, "asymmetry": 0.12, "Vzz_axis": "along a", "isotope": "115In", "quadrupole_coupling_size_MHz": 124, "highest_NQR_line_MHz": 20.6}}}, "ground_state": {"method": "r²SCAN", "program": "dft", "energy_above_hull_meV_per_atom": 44, "magnetic_order": "none"}, "notes_on_the_results": {"notes": ["By Löwdin's projections, In's p orbital along the axis of Vzz holds 0.98 electrons, and the two across it 0.91 each on average. These counts move charge from anions to cations, so they compare only between sites with like neighbours, and to about 0.03 electron. In our tests an imbalance of under 0.2 electron followed the gradient poorly.", "At Sr1, Sr2, Sr3, Sr4, Sr5 and Mg, a coarser mesh of k-points may change the gradient by up to a quarter, or by 0.04 × 10²¹ V/m² where it is small.", "The remaining notes are on the crystal's structure and ground state.", "No moments are counted, by the atomic spheres and the net moment, but the run that gives the ground state's energy is spin-polarised, which the real crystal may not be. Its spin density's absolute value adds up to 0.21 μB per atom. Other results here may be for a state without spin."]}, "run_times": {"this_property": ["r²SCAN single point with electric field gradients, 2 runs (22 atoms): 46 s (96 k-points) and 99 s (240 k-points) on 16 vCPUs (AMD EPYC).", "r²SCAN single point (22 atoms, 120 k-points, spin-polarised): 19 min on 16 vCPUs (AMD EPYC).", "Together these used 5.6 vCPU-hours."]}}